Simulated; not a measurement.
{"formula": "Cs2PtI6", "space_group": "Fm-3m", "property": "infrared spectrum", "method": {"name": "r²SCAN+rVV10, from the harmonic vibrations at Γ and the Born charges, with the response to a field in r²SCAN", "program": "dft", "known_error": "In our tests of r²SCAN on 200 measured infrared and Raman lines of 41 crystals, half of the frequencies were within 1.6% and nine in ten within 7%, soft ones worst, but no intensity was compared with a measurement."}, "notes": ["By symmetry, the optical modes are A1g + Eg + 2T2g, seen in Raman spectra alone; 3T1u, seen in infrared spectra alone; and T1g + T2u, seen in neither.", "Only a few kinds of bond are examined in naming a mode's motion, so it may also stretch others.", "The lines are at their harmonic, transverse frequencies. Stability away from Γ wasn't calculated. Intensities are areas, averaged over directions and for a mole of the formula as it's written. A relative one has the largest as 100, and is null where symmetry forbids the line. Only the main shares of the kinetic energy are given.", "The values leave out spin–orbit coupling."], "caution": "The crystal's structure or ground state is in some doubt; see the notes after the results.", "values": {"infrared_active_lines": 3, "strongest_line_cm-1": 53, "its_intensity_km_per_mol": 122, "total_intensity_km_per_mol": 200, "highest_polar_longitudinal_frequency_cm-1": 179, "lines": [{"frequency_cm-1": 29, "symmetry": "T1g", "relative_intensity": null, "raman_active": false, "kinetic_energy": "I 100%", "motion": "turns PtI₆ groups"}, {"frequency_cm-1": 44, "symmetry": "T2g", "relative_intensity": null, "raman_active": true, "kinetic_energy": "Cs 85%"}, {"frequency_cm-1": 53, "symmetry": "T1u", "relative_intensity": 100, "raman_active": false, "kinetic_energy": "Cs 72%, I 18%"}, {"frequency_cm-1": 66, "symmetry": "T2u", "relative_intensity": null, "raman_active": false, "kinetic_energy": "I 100%", "motion": "bends PtI₆ groups"}, {"frequency_cm-1": 85, "symmetry": "T2g", "relative_intensity": null, "raman_active": true, "kinetic_energy": "I 85%", "motion": "bends PtI₆ groups"}, {"frequency_cm-1": 92, "symmetry": "T1u", "relative_intensity": 8, "raman_active": false, "kinetic_energy": "I 85%", "motion": "bends PtI₆ groups"}, {"frequency_cm-1": 128, "symmetry": "Eg", "relative_intensity": null, "raman_active": true, "kinetic_energy": "I 100%", "motion": "stretches Pt–I antisymmetrically"}, {"frequency_cm-1": 151, "symmetry": "A1g", "relative_intensity": null, "raman_active": true, "kinetic_energy": "I 100%", "motion": "stretches Pt–I symmetrically"}, {"frequency_cm-1": 177, "symmetry": "T1u", "relative_intensity": 56, "raman_active": false, "kinetic_energy": "Pt 65%, I 35%", "motion": "stretches Pt–I antisymmetrically"}]}, "structure": {"cell": {"a": 11.329}, "sites": [["Cs", "8c", 0.25, 0.25, 0.25], ["Pt", "4a", 0, 0, 0], ["I", "24e", 0.2378, 0, 0]], "relaxed_in": "r²SCAN+rVV10", "starting_structure": "a measured one from the Crystallography Open Database"}, "measured": ["The measured highest infrared-active phonon that isn't an LO mode is 180 cm⁻¹, by far-infrared spectroscopy, on a powder (Raj et al., Dalton Transactions, 2025).", "A measured frequency includes anharmonicity, which a harmonic one leaves out, and a mode that the measurement doesn't see can lie higher."], "ground_state": {"method": "r²SCAN+rVV10", "program": "dft", "energy_above_hull_meV_per_atom": 0, "magnetic_order": "none"}, "notes_on_the_results": {"notes": ["The Born charges, as means over directions and each element's atoms, are 1.32 for Cs, 0.58 for Pt and −0.54 for I. A line's dipole needn't follow from the mean Born charges, since their principal values run from −1.61 to 0.00 for I. A flat surface's strongest phonon polariton, at which the permittivity is −1, lies at 61 cm⁻¹.", "The remaining notes are on the crystal's structure and ground state.", "Learned potentials relaxed some other structures of this formula and put them higher, and DFT didn't calculate them, so one may still be lower.", "In our tests on compounds of Rh, Ir, Pd, Pt or Au with oxygen or a halogen, so narrow a gap in r²SCAN+rVV10 was typically 45 to 65% narrower than HSE06's, which may itself be too wide."]}, "run_times": {"this_property": ["r²SCAN+rVV10 finite-difference Γ-point phonons with their ground state (9 atoms, 5×5×5 k-mesh): 35 s on 16 vCPUs (AMD EPYC).", "r²SCAN DFPT permittivity and Born charges with their ground state (9 atoms, 5×5×5 k-mesh, further k-points of its own for the field's response): 26 s on 16 vCPUs (AMD EPYC).", "Together these used 16 vCPU-minutes."]}}